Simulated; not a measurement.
{"formula": "LiSnO(AsO4)", "space_group": "C2/c", "property": "electric field gradients and quadrupole couplings", "method": {"name": "r²SCAN", "program": "dft", "known_error": "In our tests on 74 crystals, 83 quadrupole couplings of various elements lay typically 10% from the measured ones, and within 25% four times in five, though small ones can be far off."}, "notes": ["The gradients are for atoms at rest. Vzz is the tensor's principal value of largest size. A coupling is the size of eQVzz/h, for the isotope's tabulated quadrupole moment Q (Stone, IAEA, INDC(NDS)-0833, 2021). A site's number counts its element's sites in the structure's order.", "Spin–orbit coupling is left out, which can move the gradients at and beside Sn. In our tests it moved some heavy elements' by next to nothing, and Bi's in Bi₂Se₃ by over half.", "The remaining notes are on the crystal's structure and ground state.", "The gap in r²SCAN is typically 20 to 30% too narrow, by our tests."], "caution": "Some of these results are doubtful; see the notes after them.", "values": {"sites": {"Li": {"Vzz_1e21_V_per_m2": -0.22, "asymmetry": 0.33, "isotope": "7Li", "quadrupole_coupling_size_MHz": 0.209, "highest_NQR_line_MHz": 0.106}, "Sn": {"Vzz_1e21_V_per_m2": -21.0, "asymmetry": 0.3}, "As": {"Vzz_1e21_V_per_m2": -1.99, "asymmetry": 0.95, "Vzz_axis": "along b", "isotope": "75As", "quadrupole_coupling_size_MHz": 14.9, "highest_NQR_line_MHz": 8.53}, "O1": {"Vzz_1e21_V_per_m2": 11.2, "asymmetry": 0.63, "isotope": "17O", "quadrupole_coupling_size_MHz": 6.92, "highest_NQR_line_MHz": 1.95}, "O2": {"Vzz_1e21_V_per_m2": 13.8, "asymmetry": 0.28, "isotope": "17O", "quadrupole_coupling_size_MHz": 8.53, "highest_NQR_line_MHz": 2.52}, "O3": {"Vzz_1e21_V_per_m2": 14.0, "asymmetry": 0.37, "isotope": "17O", "quadrupole_coupling_size_MHz": 8.65, "highest_NQR_line_MHz": 2.53}}}, "structure": {"cell": {"a": 7.62, "b": 8.255, "c": 7.337, "beta": 118.51}, "sites": [["Li", "4e", 0, 0.3098, 0.25], ["Sn", "4a", 0, 0, 0], ["As", "4e", 0, 0.6367, 0.25], ["O", "4e", 0, 0.0834, 0.25], ["O", "8f", 0.0039, 0.2496, 0.5612], ["O", "8f", 0.1879, 0.5002, 0.8483]], "relaxed_in": "r²SCAN", "starting_structure": "a calculated one from the Alexandria database"}, "ground_state": {"method": "r²SCAN", "program": "dft", "energy_above_hull_meV_per_atom": 13, "magnetic_order": "none"}, "notes_on_the_results": {"notes": ["By Löwdin's projections, As's p orbital along the axis of Vzz holds 0.65 electrons, and the two across it 0.66 each on average. These counts move charge from anions to cations, so they compare only between sites with like neighbours, and to about 0.03 electron. In our tests an imbalance of under 0.2 electron followed the gradient poorly.", "Where the asymmetry is near 1, Vzz's sign and axis say little."]}, "run_times": {"this_property": ["r²SCAN single point with electric field gradients (16 atoms, 180 k-points): 8 s on 16 vCPUs (Intel Xeon).", "r²SCAN single point (16 atoms, 180 k-points): 11 s on 16 vCPUs (Intel Xeon).", "Together these used 5.1 vCPU-minutes."]}}